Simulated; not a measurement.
{"formula": "La4Al", "space_group": "C2/m", "property": "electric field gradients and quadrupole couplings", "method": {"name": "r²SCAN", "program": "dft", "known_error": "These runs use the DFT code's usual PAW data, as the ground state did."}, "notes": ["The gradients are for atoms at rest. Vzz is the tensor's principal value of largest size. A coupling is the size of eQVzz/h, for the isotope's tabulated quadrupole moment Q (Stone, IAEA, INDC(NDS)-0833, 2021). A site's number counts its element's sites in the structure's order.", "The gradients are those of the magnetic state, whose order, uneven filling of the orbitals or slight distortion can give a site a gradient or an asymmetry that the structure's symmetry forbids. Where it makes a site's atoms differ, the largest is given. An NQR line leaves out the hyperfine field of that order, which would split it.", "The remaining notes are on the crystal's structure and ground state.", "r²SCAN can give a metal moments that are too large, or that the real one lacks, and can choose the wrong order."], "caution": "Some of these results are doubtful; see the notes after them.", "structure": {"cell": {"a": 12.183, "b": 5.422, "c": 10.557, "beta": 109.11}, "sites": [["La", "4i", 0.019, 0, 0.3387], ["La", "4i", 0.1246, 0, 0.0072], ["La", "4i", 0.3279, 0, 0.8006], ["La", "4i", 0.3371, 0, 0.4474], ["Al", "4i", 0.397, 0, 0.1647]], "relaxed_in": "r²SCAN", "starting_structure": "a calculated one from the Alexandria database"}, "values": {"sites": {"La1": {"Vzz_1e21_V_per_m2": -6.13, "asymmetry": 0.91, "isotope": "139La", "quadrupole_coupling_size_MHz": 30.5, "highest_NQR_line_MHz": 5.96}, "La2": {"Vzz_1e21_V_per_m2": 2.86, "asymmetry": 0.58, "isotope": "139La", "quadrupole_coupling_size_MHz": 14.3, "highest_NQR_line_MHz": 2.95}, "La3": {"Vzz_1e21_V_per_m2": -11.5, "asymmetry": 0.81, "isotope": "139La", "quadrupole_coupling_size_MHz": 57.4, "highest_NQR_line_MHz": 11.4}, "La4": {"Vzz_1e21_V_per_m2": -7.64, "asymmetry": 0.13, "isotope": "139La", "quadrupole_coupling_size_MHz": 38.1, "highest_NQR_line_MHz": 8.14}, "Al": {"Vzz_1e21_V_per_m2": 1.12, "asymmetry": 0.12, "Vzz_axis": "at 54° to its shortest bond (to La)", "isotope": "27Al", "quadrupole_coupling_size_MHz": 3.97, "highest_NQR_line_MHz": 1.19}}}, "ground_state": {"method": "r²SCAN", "program": "dft", "energy_above_hull_meV_per_atom": null, "magnetic_order": "ferromagnetic"}, "notes_on_the_results": {"notes": ["At La1, La2, La3 and La4, a coarser mesh of k-points may change the gradient by up to a quarter, or by 0.04 × 10²¹ V/m² where it is small.", "Where the asymmetry is near 1, Vzz's sign and axis say little.", "The remaining notes are on the crystal's structure and ground state.", "We don't give the energy above the hull, which is in doubt."]}, "run_times": {"this_property": ["r²SCAN single point with electric field gradients (10 atoms, 1,512 k-points, spin-polarised): 14 min on 16 vCPUs (Intel Xeon).", "r²SCAN single point with electric field gradients on a coarser k-mesh as a check (10 atoms, 576 k-points, spin-polarised): 4.1 min on 16 vCPUs (Intel Xeon).", "Together these used 5.0 vCPU-hours."]}}